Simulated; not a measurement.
{"formula": "Cu5Zn4", "space_group": "I4/mmm", "property": "plasma frequency and Fermi velocity", "method": {"name": "r²SCAN", "program": "The DFT code and BoltzTraP2 26.3.1", "known_error": "In our tests on 28 metals, its plasma frequencies missed the measured ones by 13% in the median and were mostly too high, most of all in the magnets Fe and FeSn, at 1.7 and 2.6 times the measured."}, "notes": ["BoltzTraP2 interpolated the bands from 2948 irreducible k-points. The sums over the Fermi surface are at 300 K, without spin–orbit coupling. The plasma frequency is Drude's, unscreened. All electrons are taken to have one mean free path λ, which isn't calculated. Correlations that make electrons heavier are left out."], "values": {"plasma_frequency_eV": 9.28, "rms_fermi_velocity_1e5_m_per_s": 12.5, "resistivity_times_mean_free_path_1e-16_ohm_m2": 7.28, "lowest_plasma_frequency_eV": 9.22, "highest_plasma_frequency_eV": 9.32, "resistivity_times_mean_free_path_along_best_axis_1e-16_ohm_m2": 7.28, "resistivity_times_mean_free_path_along_worst_axis_1e-16_ohm_m2": 7.29}, "structure": {"cell": {"a": 7.762, "c": 3.702}, "sites": [["Cu", "2a", 0, 0, 0], ["Cu", "8h", 0.3343, 0.3343, 0], ["Zn", "8i", 0.3239, 0, 0]], "relaxed_in": "r²SCAN", "starting_structure": "a calculated one from the Alexandria database"}, "ground_state": {"method": "r²SCAN", "program": "dft", "energy_above_hull_meV_per_atom": 22, "magnetic_order": "none"}, "notes_on_the_results": {"notes": ["The plasma frequency is 9.32 eV in the ab plane and 9.22 along c, with a root mean square of 9.28. On their own k-mesh, these sums have 0.26 states per eV and atom at the Fermi level.", "The resistivity times λ is 7.28 × 10⁻¹⁶ Ω m² in the ab plane and 7.29 along c, with a harmonic mean of 7.28."]}, "run_times": {"this_property": ["r²SCAN single point with band energies (9 atoms, 375 k-points, bands at 78 k-points): 16 s on 4 vCPUs (AMD EPYC).", "r²SCAN single point with band energies, 10 runs (9 atoms, 375 k-points): from 10 s (bands at 210 k-points) to 20 s (bands at 1,170 k-points) on 16 vCPUs (AMD EPYC), summing to 2.5 min.", "BoltzTraP2, band interpolation and Boltzmann transport, 5 runs (9 atoms, 5 bands): from 11 s (210 irreducible k-points) to 68 s (2,948 irreducible k-points) on 4 vCPUs (AMD EPYC), summing to 2.0 min.", "Together these used 49 vCPU-minutes."]}}